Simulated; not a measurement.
{"formula": "Fr2NaVCl6", "space_group": "Fm-3m", "property": "band gap", "method": {"name": "HSE06, without phonons or spin–orbit coupling, but for the values that name the coupling", "program": "dft", "known_error": "In our tests on 44 magnetic insulators of 3d metals, HSE06 missed the measured gap, mostly an edge of absorption, by 0.7 eV on average, and was usually too wide."}, "notes": ["The least direct gap is taken within one spin.", "Excitations within a partly filled d shell can absorb light far below this gap.", "That is with the moments along c, and is only an estimate, since a magnet's band edges may be other states in the two methods.", "The remaining notes are on the crystal's structure and ground state.", "Nearly all the compounds of Fr from which the hull is built are copies of like elements' compounds, so a missing competing phase is likelier than usual.", "r²SCAN+U+rVV10 can choose the wrong magnetic order, or give one to a crystal that really has none."], "caution": "The crystal's structure or ground state is in some doubt; see the notes after the results.", "structure": {"cell": {"a": 10.348}, "sites": [["Fr", "8c", 0.25, 0.25, 0.25], ["Na", "4a", 0, 0, 0], ["V", "4b", 0.5, 0.5, 0.5], ["Cl", "24e", 0.2677, 0, 0]], "relaxed_in": "r²SCAN+U+rVV10 (U = 1 eV on V)", "starting_structure": "a guess, made by putting other elements into another crystal's structure, with its cell estimated from like compounds, by learned potentials and a fit to DFT's volumes"}, "values": {"band_gap_eV": 2.99, "gap_type": "indirect", "valence_top_at": "X", "conduction_bottom_at": "Γ", "least_direct_gap_eV": 3.09, "least_direct_gap_at": "X", "band_gap_with_spin_orbit_eV": 2.99, "sizes_of_the_largest_moments_within_atomic_spheres_μB": {"V": 1.76}}, "ground_state": {"method": "r²SCAN+U+rVV10", "program": "dft", "energy_above_hull_meV_per_atom": 0, "band_gap_eV": 1.54, "band_gap_with_spin_orbit_eV": 1.54, "magnetic_order": "ferromagnetic", "kind_of_order_is_decided_in_this_method": false}, "notes_on_the_results": {"notes": ["Both edges belong to the majority spin.", "Spin–orbit coupling doesn't change the gap in r²SCAN+U+rVV10 on this structure, and so is taken not to change HSE06's.", "The remaining notes are on the crystal's structure and ground state.", "The magnetic order is undecided, since the lowest states are too close to rank with confidence. The spins lie 7.3 Å or more apart and hardly couple, so they would be paramagnetic at all but the lowest temperatures.", "The gap depends on the order: in r²SCAN+U+rVV10 and on the same k-points, another state, with opposed spins and no net moment, has a gap that is 0.08 eV wider."]}, "run_times": {"this_property": ["HSE06 single point with band energies (10 atoms, 3×3×3 k-mesh, bands at 3 k-points, spin-polarised): 2.8 min on 16 vCPUs (AMD EPYC)."]}}